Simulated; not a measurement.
{"formula": "Tl3LaO6", "space_group": "P2_1/m", "property": "band gap", "method": {"name": "HSE06, without phonons or spin–orbit coupling, but for the values that name the coupling", "program": "dft", "known_error": "In our tests on 150 semiconductors to which it gave 1 to 4 eV, HSE06 missed the measured gap by 0.3 eV on average, and was up to about 1 eV too narrow in ionic ones."}, "notes": ["HSE06's band edges were sought on its k-mesh, at points where the ground state's bands lie at or near their edges, and where its own levels pointed to a narrower gap. So a place that symmetry doesn't fix is usually taken from those bands, and is only rough.", "The change that spin–orbit coupling makes to the gap is from HSE06 made self-consistent with it.", "Coordinates of k are in the reciprocal axes of the conventional cell."], "values": {"band_gap_eV": 1.26, "gap_type": "indirect", "valence_top_at": "near k = (0, 0.16, 0)", "conduction_bottom_at": "Γ", "least_direct_gap_eV": 1.47, "least_direct_gap_at": "Γ", "band_gap_with_spin_orbit_eV": 1.27, "least_direct_gap_with_spin_orbit_eV": 1.47}, "structure": {"cell": {"a": 9.359, "b": 3.481, "c": 9.327, "beta": 108.88}, "sites": [["Tl", "2e", 0.01, 0.25, 0.1806], ["Tl", "2e", 0.33, 0.25, 0.9514], ["Tl", "2e", 0.5907, 0.25, 0.6682], ["La", "2e", 0.1951, 0.25, 0.5604], ["O", "2e", 0.1005, 0.25, 0.9638], ["O", "2e", 0.2528, 0.25, 0.302], ["O", "2e", 0.5542, 0.25, 0.8956], ["O", "2e", 0.5905, 0.25, 0.422], ["O", "2e", 0.7756, 0.25, 0.224], ["O", "2e", 0.9505, 0.25, 0.6033]], "relaxed_in": "r²SCAN", "starting_structure": "a calculated one from the Alexandria database"}, "ground_state": {"method": "r²SCAN", "program": "dft", "energy_above_hull_meV_per_atom": 41, "band_gap_eV": 0.57, "band_gap_with_spin_orbit_eV": 0.58, "magnetic_order": "none"}, "notes_on_the_results": {"notes": ["At their nearest, the two edges' k-points lie 0.28 Å⁻¹ apart."]}, "run_times": {"this_property": ["HSE06 single point with band energies, 2 runs (20 atoms): 20 s (18 k-points, bands at 1 k-point) and 37 s (70 k-points, bands at 8 k-points) on 16 vCPUs.", "HSE06+SOC single point with band energies (20 atoms, 18 k-points, bands at 1 k-point): 2.0 min on 32 vCPUs (Intel Xeon).", "Together these used 80 vCPU-minutes."]}}